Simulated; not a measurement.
{"series": "Films of PdAl2 (space group Fm-3m) with diffuse faces", "what_changes": "the face and the current's direction", "about": "These values are gathered from the members' own records, and the series may have further members that aren't given here. A pair of members is compared in the methods that have both. The methods disagree on it if two put it in opposite orders, each by more than any stated margin, and it's otherwise too close to tell if one is within that margin. Signs are counted likewise. A percentage is null where the mean size is within the margin. Agreement between methods doesn't show that they're right.", "quantities": [{"quantity": "the resistivity at 10 nm and 295 K, in µΩ cm", "methods_and_checks": ["Plane-wave PAW DFT, on perfect crystals, each at its functional's own 0 K lattice. Each film or square line is a flawless single crystal at 295 K, with the bulk's bands, and with walls that are assumed to scatter every electron diffusely. Grain boundaries, liners, surface states and confinement are left out, so the narrowest widths only show that model's limit. It's solved in the relaxation-time approximation, in which each state takes the transport time of the nearest patch of the Fermi surface in the bulk's full Boltzmann solution for scattering by phonons. A mean is over 192 evenly spread orientations, as for long grains in series. This model passed its lab check on elemental metals' films. With diffuse faces the main method differed from 16 measured rises in resistivity of thin single-crystal films, of 6 elemental metals and nearly all from one laboratory, by 39% on average (12 too low), where our limit for passing is 50%, and gave about half of the one magnet's. It differed from 12 less certain values by a factor of 1.5 on average. An earlier study of this model missed a stricter limit on more films. Lines are unchecked. No compound has a firm check. The indices count a conventional cell whose a, b and c are 5.90, 5.90 and 5.90 Å."], "members": [{"member": "(001), with the current along [110]", "r²SCAN": 10.6, "PBEsol": 10.3, "RPBE": 11.3, "r²SCAN with spin–orbit coupling": 10.7}, {"member": "(001), with the current at right angles to [110]", "r²SCAN": 10.6, "PBEsol": 10.3, "RPBE": 11.3, "r²SCAN with spin–orbit coupling": 10.7}, {"member": "(110), with the current along [1-10]", "r²SCAN": 8.82, "PBEsol": 8.51, "RPBE": 9.32, "r²SCAN with spin–orbit coupling": 8.99}, {"member": "(110), with the current at right angles to [1-10]", "r²SCAN": 9.45, "PBEsol": 9.13, "RPBE": 10.0, "r²SCAN with spin–orbit coupling": 9.53}, {"member": "(111), with the current along [10-1]", "r²SCAN": 10.5, "PBEsol": 10.2, "RPBE": 11.1, "r²SCAN with spin–orbit coupling": 10.7}, {"member": "(111), with the current at right angles to [10-1]", "r²SCAN": 10.5, "PBEsol": 10.2, "RPBE": 11.1, "r²SCAN with spin–orbit coupling": 10.7}], "agreement": {"margin": 0.1, "all methods": {"on_each_member's_sign": {"agree": 6, "disagree": 0}, "on_each_pair's_order": {"agree": 9, "disagree": 0, "too_close_to_tell": 6}}, "PBEsol against r²SCAN": {"on_each_member's_sign": {"agree": 6, "disagree": 0}, "on_each_pair's_order": {"agree": 9, "disagree": 0, "too_close_to_tell": 6}, "mean_difference": -0.305, "mean_absolute_difference_as_percent_of_the_mean_size": 3.0, "mean_absolute_difference_in_changes_between_members_as_percent_of_their_mean_size": 1.1}, "RPBE against r²SCAN": {"on_each_member's_sign": {"agree": 6, "disagree": 0}, "on_each_pair's_order": {"agree": 9, "disagree": 0, "too_close_to_tell": 6}, "mean_difference": 0.608, "mean_absolute_difference_as_percent_of_the_mean_size": 6.0, "mean_absolute_difference_in_changes_between_members_as_percent_of_their_mean_size": 11.7}, "r²SCAN with spin–orbit coupling against r²SCAN": {"on_each_member's_sign": {"agree": 6, "disagree": 0}, "on_each_pair's_order": {"agree": 9, "disagree": 0, "too_close_to_tell": 6}, "mean_difference": 0.142, "mean_absolute_difference_as_percent_of_the_mean_size": 1.4, "mean_absolute_difference_in_changes_between_members_as_percent_of_their_mean_size": 7.9}}}]}